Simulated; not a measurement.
{"formula": "HfTi6In", "space_group": "Amm2", "property": "magnetic ordering temperature, exchange couplings and magnons", "method": {"name": "r²SCAN linear response, with a classical Monte Carlo", "program": "The DFT code and UppASD 6.0.2"}, "notes": ["The spins are turned slightly, with all the electrons free to relax, and the energy is mapped on E = −Σ J e·e over pairs of unit vectors, so a positive J favours parallel spins.", "The response is on a k-mesh of 756 points, with 92 empty bands and a smearing of 0.1 eV.", "The model leaves out anisotropy, which can hold a collinear order against a small gain.", "The Curie–Weiss temperature is much rougher than an ordering temperature, and can have the wrong sign where couplings compete.", "A coupling's neighbours are the number of such pairs that an atom of its first site has, on average.", "An element's sites are numbered as they come in the structure.", "The values leave out spin–orbit coupling.", "The remaining notes are on the crystal's structure and ground state.", "r²SCAN can give a metal moments that are too large, or that the real one lacks, and can choose the wrong order."], "caution": "Some of these results are doubtful; see the notes after them.", "structure": {"cell": {"a": 4.688, "b": 6.398, "c": 9.878}, "sites": [["Hf", "2a", 0, 0, 0], ["Ti", "2a", 0, 0, 0.4819], ["Ti", "2b", 0.5, 0, 0.8053], ["Ti", "4d", 0, 0.2204, 0.7413], ["Ti", "4e", 0.5, 0.2214, 0.5369], ["In", "2b", 0.5, 0, 0.2751]], "relaxed_in": "r²SCAN", "starting_structure": "a calculated one from the Alexandria database"}, "values": {"neel_temperature_K": null, "mean_field_temperature_K": null, "curie_weiss_temperature_K": -190, "model_keeps_the_order": false, "magnon_bandwidth_meV": null, "mean_spins_with_what_they_induce_μB": {"Ti3": 0.77, "Ti4": 0.78}, "chief_couplings": [{"pair": "Ti3–Ti3", "distance_Å": 2.82, "neighbours": 1, "spins": "opposed", "J_meV": -12.3}, {"pair": "Ti3–Ti3", "distance_Å": 3.58, "neighbours": 1, "spins": "opposed", "J_meV": -10.6}, {"pair": "Ti3–Ti3", "distance_Å": 4.69, "neighbours": 2, "spins": "parallel", "J_meV": 10.2}, {"pair": "Ti4–Ti4", "distance_Å": 2.83, "neighbours": 1, "spins": "opposed", "J_meV": -20.2}, {"pair": "Ti4–Ti4", "distance_Å": 3.56, "neighbours": 1, "spins": "opposed", "J_meV": -6.6}, {"pair": "Ti4–Ti4", "distance_Å": 4.69, "neighbours": 2, "spins": "parallel", "J_meV": 8.5}, {"pair": "Ti3–Ti4", "distance_Å": 3.09, "neighbours": 2, "spins": "opposed", "J_meV": -8.6}, {"pair": "Ti3–Ti4", "distance_Å": 3.76, "neighbours": 2, "spins": "parallel", "J_meV": -7.0}]}, "ground_state": {"method": "r²SCAN", "program": "dft", "energy_above_hull_meV_per_atom": 82, "magnetic_order": "antiferromagnetic", "kind_of_order_is_decided_in_this_method": false}, "notes_on_the_results": {"notes": ["In this calculation it is a metal.", "All of one atom's couplings add up to: Ti3 +48.4, Ti4 +48.3 meV. In such a sum each counts as positive where it favours this order. The model fades them out between 7 and 14 Å, and each sum is of the faded ones, though the chief couplings are given whole. In the model, parallel spins lie 49 meV per spin above this order, with the structure held.", "Cooled in UppASD, the model ends in another collinear order, 8.3 meV per spin below this order. That gain is 25.7% of the cooled state's energy. In that state the Ti3–Ti4 pairs at 3.76 Å that are parallel in this order have a mean cosine of −1.00, and the Ti3–Ti4 pairs at 4.92 Å that are opposed in this order have a mean cosine of +1.00.", "In a classical Monte Carlo (UppASD) the cooled state orders at 170 K, against 252 K in mean field. Since that state isn't the collinear order that was calculated, neither of its temperatures is given as a value. Couplings from small turns may not hold so far from the calculated order, so they suggest only that turning some spins would lower it. Moments this small change their size as they turn, which the model leaves out, so the temperatures may be wrong by a factor of two or more.", "The remaining notes are on the crystal's structure and ground state.", "The magnetic order is undecided, since the lowest states are too close to rank with confidence."]}, "run_times": {"this_property": ["r²SCAN single point (8 atoms, 96 k-points, spin-polarised, light settings): 32 s on 4 vCPUs (Intel Xeon).", "r²SCAN single point with exchange couplings (8 atoms, 756 k-points, spin-polarised): 2.1 h on 16 vCPUs (Intel Xeon).", "UppASD, classical Heisenberg Monte Carlo temperature scan with the model's ground state (4 spins and 604 couplings per cell, supercells of some thousands of spins): 35 s on 16 vCPUs (AMD EPYC).", "Together these used 33 vCPU-hours."]}}